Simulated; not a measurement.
{"formula": "Y2Pd2Cu", "space_group": "C2/m", "property": "plasma frequency and Fermi velocity", "method": {"name": "r²SCAN", "program": "The DFT code and BoltzTraP2 26.3.1", "known_error": "In our tests on 28 metals, its plasma frequencies missed the measured ones by 13% in the median and were mostly too high, most of all in the magnets Fe and FeSn, at 1.7 and 2.6 times the measured."}, "notes": ["BoltzTraP2 interpolated the bands from 793 irreducible k-points. The sums over the Fermi surface are at 300 K, without spin–orbit coupling. The plasma frequency is Drude's, unscreened. All electrons are taken to have one mean free path λ, which isn't calculated. Correlations that make electrons heavier are left out."], "values": {"plasma_frequency_eV": 3.55, "rms_fermi_velocity_1e5_m_per_s": 4.42, "resistivity_times_mean_free_path_1e-16_ohm_m2": 18.7, "lowest_plasma_frequency_eV": 3.1, "highest_plasma_frequency_eV": 3.8, "resistivity_times_mean_free_path_along_best_axis_1e-16_ohm_m2": 16.0, "resistivity_times_mean_free_path_along_worst_axis_1e-16_ohm_m2": 23.9}, "structure": {"cell": {"a": 10.187, "b": 3.885, "c": 11.01, "beta": 112.4}, "sites": [["Y", "4i", 0.0004, 0, 0.1604], ["Y", "4i", 0.1826, 0, 0.6101], ["Pd", "4i", 0.3442, 0, 0.9528], ["Pd", "4i", 0.4644, 0, 0.6138], ["Cu", "4i", 0.2973, 0, 0.1784]], "relaxed_in": "r²SCAN", "starting_structure": "a calculated one from the Alexandria database"}, "ground_state": {"method": "r²SCAN", "program": "dft", "energy_above_hull_meV_per_atom": 44, "magnetic_order": "none"}, "notes_on_the_results": {"notes": ["The plasma frequency is 3.80 eV at 8° from the normal to the ab plane, 3.70 along b and 3.10 at 8° from a, with a root mean square of 3.55. On their own k-mesh, these sums have 0.50 states per eV and atom at the Fermi level.", "The resistivity times λ is 16.0 × 10⁻¹⁶ Ω m² along b, 17.8 at 11° from the normal to the ab plane and 23.9 at 11° from a, with a harmonic mean of 18.7."]}, "run_times": {"this_property": ["r²SCAN single point with band energies, 5 runs (10 atoms, 240 k-points): from 15 s (bands at 290 k-points) to 47 s (bands at 320 k-points) on 16 vCPUs, summing to 2.2 min.", "BoltzTraP2, band interpolation and Boltzmann transport, 3 runs (10 atoms, 7 bands): from 4 s (111 irreducible k-points) to 7 s (793 irreducible k-points) on 4 vCPUs (AMD EPYC), summing to 16 s.", "Together these used 37 vCPU-minutes."]}}